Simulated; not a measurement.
{"formula": "Ca2MgSe3", "space_group": "Immm", "property": "lattice thermal conductivity", "of": {"temperature_K": 300}, "method": {"name": "the phonons' Boltzmann equation with three-phonon, four-phonon and isotope scattering, and wave-like tunnelling between branches, on forces from r²SCAN", "program": "The DFT code, phono3py 4.13 and FourPhonon 1.3, with our own scripts for the force constants", "known_error": "In our tests near 300 K, some in PBEsol, crystals that were too anharmonic for this method or had imaginary modes came out at 0.3 to 4 times the measured value."}, "notes": ["Ca and Mg are ordered here on sites with like surroundings, over which a real sample may mix them at random. The conductivity is the ordered model's. Scattering by disorder is left out, so the disordered alloy's may be several times lower, above all where it mixes unlike masses.", "An element's sites are numbered in the order in which the structure lists them.", "Wavevectors q are in the reciprocal axes of the conventional cell.", "The remaining notes are on the crystal's structure and ground state.", "The gap in r²SCAN is typically 20 to 30% too narrow, by our tests."], "caution": "Some of these results are doubtful; see the notes after them.", "structure": {"cell": {"a": 4.074, "b": 5.842, "c": 12.25}, "sites": [["Ca", "4i", 0, 0, 0.3323], ["Mg", "2a", 0, 0, 0], ["Se", "2d", 0.5, 0, 0.5], ["Se", "4j", 0.5, 0, 0.1553]], "relaxed_in": "r²SCAN", "starting_structure": "a calculated one from the Alexandria database"}, "values": {"conductivity_W_per_m_K": null}, "ground_state": {"method": "r²SCAN", "program": "dft", "energy_above_hull_meV_per_atom": 35, "magnetic_order": "none"}, "notes_on_the_results": {"notes": ["The conductivity isn't settled, since at 300 K the calculated widths of its phonons are on average 10.8% of their frequencies, and we trust this perturbation theory only up to 8%. Without four-phonon scattering, whose calculated rates are unsure once they are so high, the mean width would be 5.2%. The fitted force constants give no imaginary phonon.", "The solution itself came to 2.96 W/(m K), as a mean over directions. That and the figures below may be far off, and count as no values. In our tests, crystals that were too anharmonic mostly came out at 0.4 to 0.9 times their measured conductivities, but CuI at 4 times. The force constants were fitted to the forces in 156 randomly displaced supercells, with Born charges found by perturbation theory with r²SCAN.", "By direction, the solution came to 2.89 W/(m K) along a, 3.05 along b and 2.96 along c.", "The heat capacity is 1.62 MJ/(m³ K). In displacements as large as classical thermal motion's, the cubic forces are 18% of the harmonic ones. The strongest bonds set that figure, which says little of a loosely held atom. Over all the modes, most of which carry little heat, the phonons' widths are on average 10.8% of their frequencies, and would be 5.2% without four-phonon scattering. Four-phonon collisions make 26% of the scattering of those that carry the heat.", "Half of the heat is carried by phonons below 55 cm⁻¹, and nine tenths below 166, in a spectrum that reaches 286. Half is carried by free paths of over 14 nm, in modes that hold 1.1% of the heat capacity. Half is carried by phonons that are faster than 2.7 km/s, and half by those that live longer than 5.9 ps. These medians follow whichever modes still carry the heat, so more scattering can raise them.", "By frequency, in steps of 25 cm⁻¹ from zero, the shares of the heat are 28, 20, 6, 11, 16, 8, 2, 2 and 3%, with 4% above 225. By branch, counted from the lowest at each wavevector, the first 6 carry 31, 17, 11, 5, 5 and 5%, and the other 12 together 25%.", "These are the 8 modes with the largest shares of the heat on this mesh of 2,210 wavevectors, each with its number of equivalent wavevectors, its frequency, speed and lifetime, and their joint share: branch 1 at q = (1/17, 1/13, 1/5), ×8, 25 cm⁻¹, 2.8 km/s, 98 ps, 4.4%; branch 1 at q = (0, 1/13, 0), ×2, 12 cm⁻¹, 2.8 km/s, 360 ps, 4.3%; branch 2 at q = (1/17, 0, 1/5), ×4, 21 cm⁻¹, 2.8 km/s, 160 ps, 4.1%; branch 1 at q = (1/17, 0, 0), ×2, 14 cm⁻¹, 2.9 km/s, 270 ps, 3.8%; branch 2 at q = (0, 1/13, 0), ×2, 12 cm⁻¹, 2.8 km/s, 300 ps, 3.6%; branch 1 at q = (0, 0, 1/5), ×2, 15 cm⁻¹, 2.8 km/s, 180 ps, 2.8%; branch 1 at q = (1/17, 0, 1/5), ×4, 20 cm⁻¹, 2.7 km/s, 91 ps, 2.1%; branch 1 at q = (1/17, 2/13, 1/5), ×8, 33 cm⁻¹, 2.8 km/s, 50 ps, 1.8%. The modes nearest Γ also stand for the longer waves that the mesh misses, so their shares, and those of the lowest frequencies, depend on the mesh. The four-phonon rates are sampled at random, so the lifetime and share of a mode that is scattered mostly that way can be far off.", "It would be 60% higher without four-phonon scattering, 2% higher with one isotope of each element, and 1% lower by relaxation times, which treat every collision as resisting the flow. The rise without four-phonon scattering is more than those collisions' share suggests, partly since it rests on modes with little other scattering, which are sampled coarsely. Tunnelling between modes gives 10% of it, or 0.29 W/(m K), which is left out of the shares of the heat above. Our own correction for the longest sound waves, which phono3py's mesh samples poorly, gives 11% of the conductivity. In grains of 100 nm, whose walls scatter every phonon, it is 2.06 W/(m K), or 70% as much. That includes 0.29 W/(m K) of tunnelling, which was calculated again with the walls' scattering added to the modes' widths. Of the heat in those grains, tunnelling aside, half is carried below 101 cm⁻¹ and nine tenths below 201, and the lowest three branches carry 41%. With tunnelling, the conductivity within such a grain is 2.09 W/(m K) along a, 2.08 along b and 2.00 along c. Tunnelling isn't calculated again for the mean values without four-phonon scattering and with one isotope of each element, but is held at 0.29 W/(m K).", "By the fitted force constants, the lowest optical mode at Γ is 61 cm⁻¹, moving the atoms mostly along b, with 75% of its kinetic energy on Mg and 25% on Se (25% on Se1); and the lowest mode of the waves that double the cell, at q = (1/2, 0, 1/2), is 58 cm⁻¹, moving the atoms mostly along b, with 74% of its kinetic energy on Mg and 26% on Se (25% on Se1). A mode can be low because its atoms are heavy, so these shares needn't show which atom is held most loosely.", "At 300 K its phonons are strongly damped. Heat then also shifts their frequencies, which is left out, and can change the value by a third or more.", "A separate calculation of its harmonic spectrum, by frozen waves, found no imaginary mode at its own wavevectors."]}, "run_times": {"this_property": ["Drawing of randomly displaced supercells: 1 s on 4 vCPUs (AMD EPYC).", "r²SCAN single point, 156 runs: from 8 s (18 atoms, 12 k-points) to 34 s (30 atoms, 12 k-points) on 4 vCPUs (AMD EPYC), summing to 53 min.", "r²SCAN single point, 4 runs: from 11 s (18 atoms, 48 k-points) to 26 s (30 atoms, 32 k-points) on 16 vCPUs (AMD EPYC), summing to 72 s.", "r²SCAN DFPT permittivity and Born charges with their ground state (6 atoms, 64 k-points, further k-points of its own for the field's response): 23 s on 4 vCPUs (AMD EPYC).", "phono3py and FourPhonon, phonon Boltzmann transport with three-phonon scattering and randomly sampled four-phonon processes, after a fit of force constants to given forces (6 atoms, 2,210 three-phonon q-points): 6.5 min on 16 vCPUs (AMD EPYC).", "Together these used 5.6 vCPU-hours."]}}